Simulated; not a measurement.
{"molecule": "LaH(OMe)2", "what": "How hydridodimethoxolanthanum ionises, takes up an electron and breaks into ions, in the gas", "formula": "C2H7LaO2", "ligands": {"OMe": "methoxo"}, "about": "Each species is calculated as one molecule in vacuum, in its lowest form found. Molecules are chosen to fill series, and some have never been made.", "series": ["The ions of MH(OMe)2, in the gas", "The ions of LaHX2, in the gas", "The ions of LaH₃₋ₙ(OMe)ₙ, in the gas", "Ions by the loss of H from MH(OMe)2, in the gas", "Ions by the loss of H from LaHX2, in the gas", "Ions by the loss of OMe from MH(OMe)2, in the gas", "Ions by the loss of X from LaHX2, in the gas"], "method": {"program": "PySCF 2.15.1, with density fitting. Our own code converges most of its orbitals, by direct minimisation, moves the atoms, and does some of its sums in a faster order.", "structures": "Relaxed in ωB97X-D3(BJ) and def2-TZVP (def2-SVP on C and H past 12 atoms), with core potentials beyond Kr, and with diffuse s and p functions for an anion. Differences of its forces gave the harmonic vibrations. Hirshfeld's charges and spins rest on spherical, spin-restricted Hartree–Fock atoms in their ground configurations, with fractional fillings.", "search": "A neutral's shapes, conformers and spins were searched with the learned potential OrbMol-v2, and then with DFT. Each ion was relaxed in its likely spins, first in def2-SVP, from the neutral's structure, from forms that the potential proposed and, with up to 8 atoms, from stretched and bent ones. It's the lowest form that any start reached, even if its bonds changed. Other isomers weren't searched for, and may lie lower.", "energies": "Differences of single points on those structures, with all electrons and scalar relativity (X2C), in x2c-TZVPPall with diffuse s, p and d functions (on H, x2c-TZVPall with a diffuse s). Each electronic state is the lowest found in ωB97X-D3(BJ), and the other methods start from it. Open shells are unrestricted, and so is a singlet where that was found to lower it. The main method is ωB97M-V, whose VV10 term is added after convergence, and B2GP-PLYP is a double hybrid. Each species has the spin that is lowest in ωB97M-V, unless all three other functionals put another lower. PBE0, and r²SCAN more so, tend to spread a hole or an extra electron too widely, which makes such ions too stable. An anion counts only if it holds its electron, in ωB97M-V and at its own structure, since the energy of one that doesn't depends on the basis.", "CCSD(T)": "On BHandHLYP's determinant of the same state, in x2c-QZVPPall with diffuse s to f functions (on H, x2c-TZVPPall with diffuse s and p). The empty orbitals are cut to the natural ones with fillings over about 10⁻⁴, and MP2 adds the rest. The valence is correlated, with the outer core of groups 1 to 12 and the filled d shell of groups 13 and 14. It isn't extrapolated to a complete basis.", "shared_terms": "Every method's value includes the same spin–orbit shift, from two-component X2C with Boettger's screening, in a split-valence basis, with 30% exact and 70% non-collinear Slater exchange, whose spin part is scaled where a transition metal's spin would otherwise change. In tests that scaling itself lowered a state by up to 0.14 eV (2% of an ionisation energy), and which states had it isn't recorded. The shift can also miss much of a degenerate level's lowering, which matters most in small radicals of heavy metals. Adiabatic values and thresholds are for 0 K, with the same unscaled zero-point energies. Vertical ones have none. An affinity is positive where the anion lies below the neutral.", "neutrals_whose_search_was_refined_in_PBE0-D3(BJ)_in_dft": ["LaH(OMe)2", "La(OMe)2", "OCH3"]}, "checks_against_measurements": ["On 24 measured vertical ionisation energies of transition metals' compounds (d⁰ and d¹⁰ halides and oxides, metallocenes and two carbonyls), ωB97M-V is off by a mean of 0.22 eV (2.3%), which passes the limit of 5% that was set beforehand, as do its trends. It had no case like this one, so this counts as unchecked.", "On 23 measured adiabatic ionisation energies of transition metals' compounds (small oxides, carbonyls, Cp compounds and three monofluorides), ωB97M-V is off by a mean of 0.22 eV (2.9%), which passes the limit of 5% that was set beforehand, as do its trends. It had no case like this one, so this counts as unchecked.", "On 36 measured adiabatic electron affinities of transition metals' compounds (mostly oxides and carbonyls, with only two halides), ωB97M-V is off by a mean of 0.20 eV (9.8%), which passes the limit of 12% that was set beforehand, as do its trends. It had no case like this one, so this counts as unchecked.", "On 14 measured vertical detachment energies (two thirds of them of metal halides' closed-shell anions), ωB97M-V is off by a mean of 0.13 eV (2.7%), but that is too few to judge. It gave no value for 1 more. Its mean signed error is -2.0%, and its largest is 0.22 eV. Its differences between related molecules are 17% off, and 5 of the 5 that are clearly not zero have the right sign. The other methods' mean errors are PBE0-D3(BJ) 11.1% on 14, r²SCAN-D4 15.0% on 14, B2GP-PLYP-D3(BJ) 5.4% on 14, CCSD(T) 1.2% on 14.", "On 16 measured thresholds of dissociative ionisation (of halomethanes, three hydrides and three carbonyls), ωB97M-V is off by a mean of 0.25 eV (2.1%), which passes the limit of 3% that was set beforehand, as do its trends. It had no case like this one, so this counts as unchecked.", "Vertical affinities and the other thresholds have no check of their own."], "check_of_the_search": "120 of these molecules, of up to 25 atoms, were drawn at random and calculated again from other starts, with twice the search. Of 63 main-group ones, 59 kept their ionisation energies and adiabatic affinity within 0.05 eV (about 0.5% of an ionisation energy), and in 1 a value changed by over 0.2 eV or only one search found the ion. Of 57 with a transition metal, 54 kept their ionisation energies and adiabatic affinity within 0.05 eV (about 0.5% of an ionisation energy), and in none a value changed by over 0.2 eV or only one search found the ion.", "check_in_a_second_code": "Psi4 1.11 repeated ωB97M-V's single points for 56 small molecules drawn at random, from its own first guess and with no search for the electronic state. Of 99 adiabatic ionisation energies and affinities, 88 agree within 0.02 eV (about 0.2% of an ionisation energy, or 1% of an affinity), and 9 differ by over 0.1 eV. In 8 of those Psi4's total energies are the higher, as they would be if it stopped in a higher state. The median difference is 0.3 meV. ", "ionisation": {"vertical_ionisation_energy": {"eV": {"ωB97M-V": 8.34, "PBE0-D3(BJ)": 8.0, "r²SCAN-D4": 7.73, "B2GP-PLYP-D3(BJ)": 8.07, "CCSD(T)": 8.17}, "agreement": "They agree on its sign, and span 0.61 eV (7% of ωB97M-V's).", "of_which_eV": {"spin–orbit": 0.0}}, "adiabatic_ionisation_energy": {"the_ion_is": "rearranged", "eV": {"ωB97M-V": 6.98, "PBE0-D3(BJ)": 6.83, "r²SCAN-D4": 6.84, "B2GP-PLYP-D3(BJ)": 6.82, "CCSD(T)": 6.9}, "agreement": "They agree on its sign, and span 0.16 eV (2% of ωB97M-V's).", "of_which_eV": {"zero-point": 0.25, "spin–orbit": 0.0}}, "the_ion's_relaxation_from_the_neutral's_structure_in_ωB97M-V_eV": -1.6, "the_orbital_that_is_emptied_in_ωB97M-V": {"percent_on": {"H 1s": 65, "La 5d": 12, "La 6s": 10, "O 2p": 7}, "rms_radius_Å": 1.6, "without_that_electron_it_is_a": "doublet"}, "notes": ["LaH(OMe)2⁺ has 1 new O–H contact at a bonding distance (0.96 Å).", "A spectrum is unlikely to show the adiabatic value, since that form is so unlike the neutral, and a barrier may lie between them.", "In the search's def2-SVP, the lowest form with the neutral's bonds is a doublet 1.0 eV higher, which may not be a minimum."]}, "attachment": {"vertical_electron_affinity": {"eV": {"ωB97M-V": 0.34, "PBE0-D3(BJ)": 0.52, "r²SCAN-D4": 0.51, "B2GP-PLYP-D3(BJ)": 0.44, "CCSD(T)": 0.48}, "agreement": "They agree on its sign, and span 0.18 eV (53% of ωB97M-V's).", "of_which_eV": {"spin–orbit": 0.0}}, "adiabatic_electron_affinity": {"eV": {"ωB97M-V": 0.41, "PBE0-D3(BJ)": 0.57, "r²SCAN-D4": 0.57, "B2GP-PLYP-D3(BJ)": 0.51, "CCSD(T)": 0.55}, "agreement": "They agree on its sign, and span 0.16 eV (39% of ωB97M-V's).", "of_which_eV": {"zero-point": 0.04, "spin–orbit": -0.01}}, "anion's_vertical_detachment_energy": {"eV": {"ωB97M-V": 0.52, "PBE0-D3(BJ)": 0.68, "r²SCAN-D4": 0.65, "B2GP-PLYP-D3(BJ)": 0.61, "CCSD(T)": 0.66}, "agreement": "They agree on its sign, and span 0.16 eV (31% of ωB97M-V's).", "of_which_eV": {"spin–orbit": 0.0}}, "the_ion's_relaxation_from_the_neutral's_structure_in_ωB97M-V_eV": -0.03, "the_extra_electron's_orbital_in_the_relaxed_anion_in_ωB97M-V": {"percent_on": {"La 6s": 40, "La 5d": 21, "beyond the free atoms' filled and partly filled shells": 36}, "rms_radius_Å": 3.2, "without_that_electron_it_is_a": "singlet"}}, "breaking": {"a_threshold_is": "The least energy that an electron has to bring, for two parts at rest in their lowest forms. An ion can appear later than that, since no barrier or rate of breaking is calculated, and attachment happens only at the molecule's resonances, which aren't calculated either. A negative threshold means that the step gives out energy. To break a bond into neutrals or an ion pair, an electron usually has to excite the molecule first, which can take several eV more than the energy given. Only the breaks that are listed were calculated, and another, such as one within a ligand or the loss of H2 or HX, may need less.", "breaks": [{"parts": [{"species": "La(OMe)2", "name": "dimethoxolanthanum", "spins": {"La(OMe)2": "doublet", "La(OMe)2⁺": "singlet", "La(OMe)2⁻": "singlet"}, "in_ωB97M-V_eV": {"adiabatic ionisation energy": 4.71, "adiabatic electron affinity": 0.63}}, {"species": "H", "name": "hydrogen atom", "spins": {"H": "doublet", "H⁺": "singlet", "H⁻": "singlet"}, "in_ωB97M-V_eV": {"adiabatic ionisation energy": 13.45, "adiabatic electron affinity": 0.76}}], "thresholds": [{"bond dissociation energy at 0 K": "LaH(OMe)2 → La(OMe)2 + H", "eV": {"ωB97M-V": 2.89, "PBE0-D3(BJ)": 2.64, "r²SCAN-D4": 2.67, "B2GP-PLYP-D3(BJ)": 2.64, "CCSD(T)": 2.75}, "agreement": "They agree on its sign, and span 0.25 eV (9% of ωB97M-V's).", "of_which_eV": {"zero-point": -0.11, "spin–orbit": 0.0}}, {"dissociative ionisation": "e⁻ + LaH(OMe)2 → La(OMe)2⁺ + H + 2 e⁻", "eV": {"ωB97M-V": 7.6, "PBE0-D3(BJ)": 7.46, "r²SCAN-D4": 7.45, "B2GP-PLYP-D3(BJ)": 7.45, "CCSD(T)": 7.54}, "agreement": "They agree on its sign, and span 0.15 eV (2% of ωB97M-V's).", "of_which_eV": {"zero-point": -0.08, "spin–orbit": -0.01}, "dissociation_energy_of_LaH(OMe)2⁺_into_these_in_ωB97M-V_eV": 0.63}, {"dissociative ionisation": "e⁻ + LaH(OMe)2 → La(OMe)2 + H⁺ + 2 e⁻", "eV": {"ωB97M-V": 16.34, "PBE0-D3(BJ)": 16.28, "r²SCAN-D4": 16.28, "B2GP-PLYP-D3(BJ)": 16.22, "CCSD(T)": 16.36}, "agreement": "They agree on its sign, and span 0.14 eV (1% of ωB97M-V's).", "of_which_eV": {"zero-point": -0.11, "spin–orbit": 0.0}, "dissociation_energy_of_LaH(OMe)2⁺_into_these_in_ωB97M-V_eV": 9.36}, {"dissociative attachment": "e⁻ + LaH(OMe)2 → La(OMe)2⁻ + H", "eV": {"ωB97M-V": 2.26, "PBE0-D3(BJ)": 2.08, "r²SCAN-D4": 2.22, "B2GP-PLYP-D3(BJ)": 2.03, "CCSD(T)": 1.96}, "agreement": "They agree on its sign, and span 0.30 eV (13% of ωB97M-V's).", "of_which_eV": {"zero-point": -0.15, "spin–orbit": 0.01}, "dissociation_energy_of_LaH(OMe)2⁻_into_these_in_ωB97M-V_eV": 2.66}, {"dissociative attachment": "e⁻ + LaH(OMe)2 → La(OMe)2 + H⁻", "eV": {"ωB97M-V": 2.13, "PBE0-D3(BJ)": 2.06, "r²SCAN-D4": 1.99, "B2GP-PLYP-D3(BJ)": 2.14, "CCSD(T)": 2.03}, "agreement": "They agree on its sign, and span 0.15 eV (7% of ωB97M-V's).", "of_which_eV": {"zero-point": -0.11, "spin–orbit": 0.0}, "dissociation_energy_of_LaH(OMe)2⁻_into_these_in_ωB97M-V_eV": 2.54}, {"ion pair": "e⁻ + LaH(OMe)2 → La(OMe)2⁺ + H⁻ + e⁻", "eV": {"ωB97M-V": 6.84, "PBE0-D3(BJ)": 6.88, "r²SCAN-D4": 6.78, "B2GP-PLYP-D3(BJ)": 6.94, "CCSD(T)": 6.82}, "agreement": "They agree on its sign, and span 0.16 eV (2% of ωB97M-V's).", "of_which_eV": {"zero-point": -0.08, "spin–orbit": -0.01}}]}, {"parts": [{"species": "LaH(OMe)", "name": "hydrido(methoxo)lanthanum", "spins": {"LaH(OMe)": "doublet", "LaH(OMe)⁺": "singlet", "LaH(OMe)⁻": "singlet"}, "in_ωB97M-V_eV": {"adiabatic ionisation energy": 5.08, "adiabatic electron affinity": 0.66}}, {"species": "OCH3", "name": "methoxy radical", "spins": {"OCH3": "doublet", "OCH3⁺": "singlet", "OCH3⁻": "singlet"}, "in_ωB97M-V_eV": {"adiabatic ionisation energy, to OCH3⁺ (rearranged)": 7.17, "adiabatic electron affinity": 1.46}, "notes": ["OCH3⁺ has 1 stretched or broken C–H bond (1.89 Å) and 1 new O–H contact at a bonding distance (0.98 Å).", "In the search's def2-SVP, the lowest form with the neutral's bonds is a triplet 3.5 eV higher, which may not be a minimum."]}], "thresholds": [{"bond dissociation energy at 0 K": "LaH(OMe)2 → LaH(OMe) + OCH3", "eV": {"ωB97M-V": 4.82, "PBE0-D3(BJ)": 4.55, "r²SCAN-D4": 4.52, "B2GP-PLYP-D3(BJ)": 4.79, "CCSD(T)": 4.84}, "agreement": "They agree on its sign, and span 0.32 eV (7% of ωB97M-V's).", "of_which_eV": {"zero-point": -0.12, "spin–orbit": 0.0}}, {"dissociative ionisation": "e⁻ + LaH(OMe)2 → LaH(OMe)⁺ + OCH3 + 2 e⁻", "eV": {"ωB97M-V": 9.9, "PBE0-D3(BJ)": 9.74, "r²SCAN-D4": 9.7, "B2GP-PLYP-D3(BJ)": 9.94, "CCSD(T)": 9.97}, "agreement": "They agree on its sign, and span 0.27 eV (3% of ωB97M-V's).", "of_which_eV": {"zero-point": -0.09, "spin–orbit": 0.02}, "dissociation_energy_of_LaH(OMe)2⁺_into_these_in_ωB97M-V_eV": 2.92}, {"dissociative ionisation": "e⁻ + LaH(OMe)2 → LaH(OMe) + OCH3⁺ (rearranged) + 2 e⁻", "eV": {"ωB97M-V": 12.0, "PBE0-D3(BJ)": 11.91, "r²SCAN-D4": 11.96, "B2GP-PLYP-D3(BJ)": 11.96, "CCSD(T)": 11.98}, "agreement": "They agree on its sign, and span 0.09 eV (1% of ωB97M-V's).", "of_which_eV": {"zero-point": -0.01, "spin–orbit": 0.0}, "dissociation_energy_of_LaH(OMe)2⁺_into_these_in_ωB97M-V_eV": 5.02}, {"dissociative attachment": "e⁻ + LaH(OMe)2 → LaH(OMe)⁻ + OCH3", "eV": {"ωB97M-V": 4.16, "PBE0-D3(BJ)": 3.96, "r²SCAN-D4": 4.03, "B2GP-PLYP-D3(BJ)": 4.13, "CCSD(T)": 3.98}, "agreement": "They agree on its sign, and span 0.20 eV (5% of ωB97M-V's).", "of_which_eV": {"zero-point": -0.15, "spin–orbit": 0.0}, "dissociation_energy_of_LaH(OMe)2⁻_into_these_in_ωB97M-V_eV": 4.57}, {"dissociative attachment": "e⁻ + LaH(OMe)2 → LaH(OMe) + OCH3⁻", "eV": {"ωB97M-V": 3.36, "PBE0-D3(BJ)": 3.17, "r²SCAN-D4": 3.13, "B2GP-PLYP-D3(BJ)": 3.29, "CCSD(T)": 3.3}, "agreement": "They agree on its sign, and span 0.23 eV (7% of ωB97M-V's).", "of_which_eV": {"zero-point": -0.15, "spin–orbit": 0.0}, "dissociation_energy_of_LaH(OMe)2⁻_into_these_in_ωB97M-V_eV": 3.77}, {"ion pair": "e⁻ + LaH(OMe)2 → LaH(OMe)⁺ + OCH3⁻ + e⁻", "eV": {"ωB97M-V": 8.44, "PBE0-D3(BJ)": 8.36, "r²SCAN-D4": 8.32, "B2GP-PLYP-D3(BJ)": 8.45, "CCSD(T)": 8.43}, "agreement": "They agree on its sign, and span 0.13 eV (2% of ωB97M-V's).", "of_which_eV": {"zero-point": -0.12, "spin–orbit": 0.02}}]}], "notes": ["In ωB97M-V the lowest dissociative ionisation here is e⁻ + LaH(OMe)2 → La(OMe)2⁺ + H + 2 e⁻, at 7.60 eV. It's the lowest in the other methods too.", "In ωB97M-V the lowest dissociative attachment here is e⁻ + LaH(OMe)2 → La(OMe)2 + H⁻, at 2.13 eV. Another is lower in B2GP-PLYP-D3(BJ) and CCSD(T)."]}, "structures": [{"species": "LaH(OMe)2", "spin": "singlet", "in_ωB97X-D3(BJ)": {"parts": [{"part": "La", "count": 1, "Hirshfeld_charge_e": 0.98}, {"part": "H", "count": 1, "distances_Å": {"La–H": 2.184}, "Hirshfeld_charge_e": -0.3}, {"part": "OMe", "count": 2, "distances_Å": {"La–O": 2.165}, "Hirshfeld_charge_e": -0.34}], "angles_degrees": {"H–La–O": [112], "O–La–O": [116]}, "zero_point_energy_eV": 2.339, "atoms_Å": "La 0.000 0.000 0.000; H 2.175 0.190 0.033; C -1.213 -2.644 2.029; O -0.708 -1.526 1.362; H -0.440 -3.414 2.149; H -2.052 -3.092 1.480; H -1.573 -2.375 3.030; C -1.326 -0.413 -3.266; O -0.781 -0.114 -2.015; H -0.751 -1.200 -3.769; H -2.364 -0.761 -3.176; H -1.323 0.471 -3.917"}}, {"species": "LaH(OMe)2⁺", "spin": "doublet", "⟨S²⟩_in_ωB97M-V": 0.75, "starts_relaxed": {"by the learned potential": 26, "by DFT": 4}, "in_ωB97X-D3(BJ)": {"parts": [{"part": "La", "count": 1, "Hirshfeld_charge_e": 0.93, "Hirshfeld_spin": 0.97}, {"part": "H", "count": 1, "distances_Å": {"La–H": 3.207}, "Hirshfeld_charge_e": 0.23, "Hirshfeld_spin": 0.0}, {"part": "OMe", "count": 1, "distances_Å": {"La–O": 2.523}, "Hirshfeld_charge_e": 0.06, "Hirshfeld_spin": 0.01}, {"part": "OMe", "count": 1, "distances_Å": {"La–O": 2.074}, "Hirshfeld_charge_e": -0.22, "Hirshfeld_spin": 0.01}], "angles_degrees": {"H–La–O": [14, 108], "O–La–O": [94]}, "zero_point_energy_eV": 2.586, "atoms_Å": "La 0.000 0.000 0.000; H -0.822 -2.669 -1.578; C -2.661 -2.000 -1.235; O -1.206 -1.901 -1.140; H -3.063 -1.123 -0.733; H -2.956 -2.000 -2.284; H -2.995 -2.907 -0.732; C -2.917 1.691 0.919; O -1.743 0.989 0.535; H -3.532 1.061 1.565; H -3.489 1.969 0.030; H -2.645 2.598 1.463"}}, {"species": "LaH(OMe)2⁻", "spin": "doublet", "⟨S²⟩_in_ωB97M-V": 0.75, "starts_relaxed": {"by the learned potential": 26, "by DFT": 2}, "in_ωB97X-D3(BJ)": {"parts": [{"part": "La", "count": 1, "Hirshfeld_charge_e": 0.18, "Hirshfeld_spin": 0.95}, {"part": "H", "count": 1, "distances_Å": {"La–H": 2.241}, "Hirshfeld_charge_e": -0.33, "Hirshfeld_spin": 0.01}, {"part": "OMe", "count": 2, "distances_Å": {"La–O": 2.206}, "Hirshfeld_charge_e": -0.43, "Hirshfeld_spin": 0.02}], "angles_degrees": {"H–La–O": [107], "O–La–O": [109]}, "zero_point_energy_eV": 2.298, "atoms_Å": "La 0.000 0.000 0.000; H 2.216 -0.115 -0.313; C -1.609 -1.793 -2.650; O -0.945 -1.196 -1.595; H -2.322 -2.559 -2.302; H -2.184 -1.062 -3.242; H -0.910 -2.292 -3.341; C -1.034 3.389 -0.518; O -0.579 2.117 -0.227; H -1.665 3.404 -1.423; H -0.201 4.090 -0.692; H -1.640 3.803 0.304"}}], "run_times": ["ωB97X-D3(BJ) relaxations of a neutral species, with its vibrations, and its single points in four functionals and with spin–orbit coupling, and its ions at that structure, its Hartree–Fock orbitals and its dipole in small fields, in PySCF, 2 runs (11 to 12 atoms): 610 to 1,133 s each on 8 vCPUs (AMD EPYC).", "CCSD(T) in a quadruple-zeta basis, in PySCF, 12 runs (11 to 12 atoms): 224 to 2,733 s each on 16 vCPUs (AMD EPYC, Intel Xeon).", "search over the ions' shapes, conformers and spins, with the learned potential OrbMol-v2, 4 runs (5 to 12 atoms): 29 to 44 s each on 4 vCPUs (AMD EPYC).", "ωB97X-D3(BJ) relaxations of a cation, with its vibrations, and its single points in four functionals and with spin–orbit coupling, in PySCF, 2 runs (11 to 12 atoms): 597 to 725 s each on 8 vCPUs (AMD EPYC).", "ωB97X-D3(BJ) relaxations of an anion, with its vibrations, and its single points in four functionals and with spin–orbit coupling, in PySCF, 2 runs (11 to 12 atoms): 775 to 925 s each on 8 vCPUs (AMD EPYC).", "ωB97X-D3(BJ) relaxations of a neutral species, with its vibrations, and its single points in four functionals and with spin–orbit coupling, and its ions at that structure, its Hartree–Fock orbitals and its dipole in small fields, in PySCF, 3 runs (1 to 7 atoms): 6 to 852 s each on 4 vCPUs (AMD EPYC).", "CCSD(T) in a quadruple-zeta basis, in PySCF, 6 runs (1 to 5 atoms): 4 to 30 s each on 4 vCPUs (AMD EPYC).", "ωB97X-D3(BJ) relaxations of a cation, with its vibrations, and its single points in four functionals and with spin–orbit coupling, in PySCF, 3 runs (1 to 7 atoms): 4 to 307 s each on 4 vCPUs (AMD EPYC).", "ωB97X-D3(BJ) relaxations of an anion, with its vibrations, and its single points in four functionals and with spin–orbit coupling, in PySCF, 3 runs (1 to 7 atoms): 4 to 771 s each on 4 vCPUs (AMD EPYC).", "search over shapes, conformers and spins, with the learned potential OrbMol-v2 (7 atoms): 21 s on 4 vCPUs (AMD EPYC).", "CCSD(T) in a quadruple-zeta basis, in PySCF, 3 runs (7 atoms): 76 to 450 s each on 8 vCPUs (AMD EPYC, Intel Xeon)."]}